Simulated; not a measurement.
{"formula": "BN", "space_group": "R3m", "property": "piezoelectric response", "method": {"name": "r²SCAN+rVV10, from the Berry phases and stresses of strained cells, the Born charges and the vibrations at Γ, at 0 K, with the response to a field in r²SCAN", "program": "dft", "known_error": "In our tests of r²SCAN on three crystals like wurtzite, d₃₃ was 2 to 20% from the measured one, and a soft crystal's coefficients, or those whose electrons' and atoms' parts largely cancel, can be much further off."}, "notes": ["The coefficients are the independent ones of one domain, in Voigt's notation, with x along a and y in the plane of a and b. e is for a held strain, and d for a free crystal. Both change sign in the inverted crystal.", "The remaining notes are on the crystal's structure and ground state.", "The gap in r²SCAN+rVV10 is typically 20 to 30% too narrow, by our tests."], "caution": "Some of these results are doubtful; see the notes after them.", "structure": {"cell": {"a": 2.5, "c": 9.759}, "sites": [["B", "3a", 0, 0, 0], ["N", "3a", 0, 0, 0.333]], "relaxed_in": "r²SCAN+rVV10", "starting_structure": "a calculated one from the Materials Project"}, "values": {"largest_longitudinal_e_C_per_m2": 0.37, "largest_longitudinal_d_pC_per_N": 3.3, "largest_shear_d_pC_per_N": 3.2, "size_of_hydrostatic_d_pC_per_N": 3.2, "largest_longitudinal_g_mV_m_per_N": 117, "largest_thickness_coupling_k2_percent": 1.5, "largest_shear_thickness_coupling_k2_percent": 1.2, "largest_clamped_film_e31f_C_per_m2": 0.44, "largest_harvesting_figure_GPa": 3.6, "e_C_per_m2": {"e15": 0.02, "e22": -0.37, "e31": 0.04, "e33": -0.13}, "d_pC_per_N": {"d15": 1.6, "d22": -0.5, "d31": 0.0, "d33": -3.3}, "elastic_constants_GPa": {"C11": 934, "C12": 204, "C13": -0.8, "C33": 38.3, "C44": 6.9, "C14": 4.0}}, "ground_state": {"method": "r²SCAN+rVV10", "program": "dft", "energy_above_hull_meV_per_atom": 0, "magnetic_order": "none"}, "notes_on_the_results": {"notes": ["The longitudinal e is largest in size along (x, y, z) = (0.00, −1.00, 0.07), at +0.37 C/m². Of that, +1.08 comes from the electrons with the atoms held, and −0.71 from the atoms' shifts, which follow the vibration at 1372 cm⁻¹ (56% B and 44% N, by kinetic energy).", "A plate's most nearly longitudinal thickness vibration has a coupling k² of up to 1.5%, with the plate's normal along c. Along it, the static permittivity with the cell held is 3.1, and the stiffness against stretching is 38 GPa. A shear thickness vibration's k² is up to 1.2%, with the normal along (x, y, z) = (0.13, 0.13, 0.98). Its motion is along (x, y, z) = (−0.42, −0.38, 0.82), with an e of 0.11 C/m² in size and a stiffness at zero field of 36.6 GPa. The static permittivity along that normal is 3.2.", "In a film that its substrate holds in the plane, the transverse coefficient e₃₁,f, which is the charge on its faces for a stretch in the plane, is up to 0.44 C/m² in size, with the film's normal along (x, y, z) = (0.00, 0.99, 0.15). With that normal, e₃₁,f is +0.44 C/m² for a stretch along (x, y, z) = (1.00, 0.00, 0.00), against −0.03 for one across that. Of the +0.44, +1.31 comes from the electrons with the atoms held, and −0.87 from the atoms' shifts, which follow the vibration at 1372 cm⁻¹ (56% B and 44% N, by kinetic energy). The harvesting figure e₃₁,f²/ε is up to 3.6 GPa, with the normal along (x, y, z) = (0.00, 0.96, 0.29), where the film's relative permittivity is 6.0.", "In size, the largest longitudinal d is 3.3 pC/N, along c. The largest voltage coefficient g of a plate with electrodes on its faces, which is d over the free crystal's permittivity, both along its normal, is 117 mV m/N, along c. The largest shear coefficient of any cut is 3.2 pC/N in size, with the field along (x, y, z) = (0.00, −0.55, 0.84), and the shear in a plane that contains the field. The hydrostatic coefficient, which is the polarisation that an equal pressure on all sides gives, is 3.2 pC/N in size. For a field along the polar axis, in whichever sense gives the larger result, the least of the three principal strain coefficients is 0.0 pC/N. That is no further from zero than its error of 0.8 pC/N, so its sign isn't settled.", "The electrons' and the atoms' parts largely cancel, so e and the figures that follow from it are rough."]}, "run_times": {"this_property": ["r²SCAN+rVV10 finite-difference Γ-point phonons with their ground state (2 atoms, 675 k-points): 6 s on 4 vCPUs (AMD EPYC).", "r²SCAN DFPT permittivity and Born charges with their ground state (2 atoms, 675 k-points, further k-points of its own for the field's response): 6 s on 4 vCPUs (AMD EPYC).", "r²SCAN+rVV10 single point with Berry-phase polarisation, 5 runs (2 atoms, 10×10×10 k-mesh): 4 to 6 s each on 4 vCPUs (AMD EPYC), summing to 26 s.", "Together these used 2.5 vCPU-minutes."]}}